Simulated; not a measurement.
{"formula": "Ca6GaN5", "space_group": "P6_3/mcm", "property": "point defect", "of": {"defect": "Ga on Ca's site"}, "method": {"name": "DD-RSH-CAM supercell at one k-point, with the atoms held where r²SCAN left them after a search in PBEsol, and corrected for its size", "program": "VASP 6.6.1, with our DFT code for the band gap and the permittivities, and pydefect 0.10.1 for the correction"}, "notes": ["Charges from +1 to −1 were calculated, in a supercell of 72 atoms whose images lie 10.9 Å apart. There, at one mean-value k-point, away from Γ, VASP relaxed eleven defect structures with PBEsol, and then, with r²SCAN, the best at each charge that the defect held. A relaxation stops, often at its first step in the second functional, once it is predicted to gain under 4 meV more in the first or 8 meV in the second, and that gain is counted. One that runs out of steps may have up to 50 meV left. The size correction (after Kumagai and Oba) uses a static permittivity of 13.4 to 14.7 by axis.", "Only the nearest neighbours are listed, so longer bonds may be left out.", "A shallow level's depth isn't the hybrid's own, since the model takes its mass and permittivity from the study in r²SCAN."], "values": {"host_band_gap_eV": 2.1, "stable_charges": [1, 0], "transition_levels": [{"charges": "+1/0", "above_valence_band_eV": 2.07, "below_conduction_band_eV": 0.03, "kind": "shallow donor"}]}, "structure": {"cell": {"a": 6.287, "c": 12.131}, "sites": [["Ca", "12k", 0.4099, 0, 0.1228], ["Ga", "2a", 0, 0, 0.25], ["N", "4d", "1/3", "2/3", 0], ["N", "6g", 0.7036, 0, 0.25]], "relaxed_in": "r²SCAN", "starting_structure": "a calculated one from the Materials Project"}, "ground_state": {"method": "r²SCAN", "program": "our DFT code", "energy_above_hull_meV_per_atom": 0, "magnetic_order": "none"}, "notes_on_the_results": {"notes": ["VASP then ran DD-RSH-CAM on three of the defect's structures and on the perfect cell, with the atoms held. Those are the states that were stable in r²SCAN or might become so, and the hybrid hasn't tested any other charge. The valence-band top is the perfect cell's highest level, moved by r²SCAN's step from its k-point to the true top, and the gap of 2.1 eV is DD-RSH-CAM's by our DFT code. DD-RSH-CAM's share of exact exchange falls from 100% at short range to 20% at long range, which is the inverse of the crystal's electronic permittivity, and is half way between at 0.4 Å.", "As the Fermi level rises through the gap, the defect's charge goes from +1 to 0. (+1/0) is shallow: no deeper state of its electron was found, and a hydrogen-like model with a calculated band mass of 0.39 free-electron masses binds it by roughly 0.026 eV. No negative state was found to be stable in the gap (though the crossing (+1/−1) lies only 0.37 eV inside the conduction band).", "Counting from the valence-band top, the study from r²SCAN's energies, in HSE06's gap of 1.6 eV, has (+1/0) shallow, about 0.026 eV from the conduction-band bottom by a hydrogen-like model.", "At a charge of +1, it has 3 N at 1.89 to 1.95 Å, where Ca had 5 N at 2.41 to 2.77 Å (of which 2 N are now 3.71 Å away), and lies 0.9 Å off the site.", "In DD-RSH-CAM some of the charge is in a band at a charge of 0, so that state is left out.", "These further numbers aren't settled. A state at a charge of 0 isn't counted, since some of the charge is in a band. If it is counted, then by DD-RSH-CAM's own states, at +1, 0 and −1, (+1/0) lies 0.12 eV inside the conduction band. The energy of so spread an electron depends on the cell. At its one k-point, the perfect crystal's lowest empty level lies 0.52 eV above the conduction-band bottom, and the electron gains up to 0.32 eV by exchange with itself.", "The remaining notes are on the crystal's structure and ground state.", "At its size, the gap in r²SCAN is typically 20 to 40% too narrow, by our tests, and can be under half the real one."], "on_the_method": {"known_error": "This sort of defect wasn't checked systematically, but donors' levels deeper than 0.1 eV were 0.4 eV from measured ones on average, and anion vacancies' 0.2 eV."}}, "run_times": {"this_property": ["Our DFT code, r²SCAN DFPT permittivity and Born charges with their ground state (24 atoms, 75 k-points, further k-points of its own for the field's response): 40 s on 16 vCPUs (AMD EPYC).", "Our DFT code, RPA@r²SCAN dielectric matrix at one q-point with its ground state (24 atoms, 4 k-points, 1,732 empty bands, 150 eV screening cutoff): 57 s on 16 vCPUs (AMD EPYC).", "Our DFT code, DD-RSH-CAM single point (24 atoms, 75 k-points): 1.9 min on 16 vCPUs (AMD EPYC).", "Our DFT code, DD-RSH-CAM's screened stand-in single point with band energies (24 atoms, 75 k-points, bands at 1 k-point): 2.5 min on 16 vCPUs (AMD EPYC).", "Our DFT code, r²SCAN single point (24 atoms, 32 k-points): 11 s on 4 vCPUs (AMD EPYC).", "Our DFT code, HSE06 single point with band energies (24 atoms, 75 k-points, bands at 1 k-point): 2.5 min on 16 vCPUs (AMD EPYC).", "Our DFT code, r²SCAN single point with band energies (24 atoms, 75 k-points, bands at 4 k-points): 15 s on 4 vCPUs (AMD EPYC).", "Our DFT code, r²SCAN DFPT Γ-point phonons, permittivity and Born charges with their ground state (24 atoms, 75 k-points, further k-points of its own for the field's response): 82 s on 16 vCPUs (AMD EPYC).", "pydefect, finite-size charge corrections, 12 runs: 2 to 3 s each on 4 vCPUs (AMD EPYC), summing to 25 s.", "Its runs, timed or not, include those on the perfect crystal, and the semilocal search for the defect's structures."]}}